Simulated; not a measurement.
{"formula": "MgCd3Te4", "space_group": "I-42m", "property": "point defect", "of": {"defect": "Gd on Cd's site", "site": ["Cd", "4d", 0, 0.5, 0.25]}, "method": {"name": "HSE06 supercell at one k-point, with the atoms held where r²SCAN+rVV10 left them after a search in PBEsol, and corrected for its size, with the 4f electrons of Gd held in the core, as many as Gd³⁺ has", "program": "VASP 6.6.1, with our DFT code for the band gap and the permittivities, and pydefect 0.10.1 for the correction", "known_error": "This sort of defect wasn't checked systematically, but donors' levels deeper than 0.1 eV were 0.3 eV from measured ones on average, and anion vacancies' 0.5 eV; any level at which the 4f shell of Gd gains or loses an electron is missing, and so is any charge that needs one."}, "notes": ["The 4f electrons of Gd are held in the core, so any band edge, level or trapping that they would bring is left out.", "Only the nearest neighbours are listed, so longer bonds may be left out.", "A shallow level's depth isn't the hybrid's own, since the model takes its mass and permittivity from the study in r²SCAN.", "The remaining notes are on the crystal's structure and ground state.", "The gap in r²SCAN+rVV10 is typically 20 to 30% too narrow, by our tests.", "With spin–orbit coupling a gap in r²SCAN+rVV10 is usually too narrow, so it needn't be nearer the real one than the gap without."], "caution": "Some of these results are doubtful; see the notes after them.", "structure": {"cell": {"a": 6.497, "c": 12.993}, "sites": [["Mg", "2a", 0, 0, 0], ["Cd", "2b", 0, 0, 0.5], ["Cd", "4d", 0, 0.5, 0.25], ["Te", "8i", 0.2472, 0.2472, 0.1237]], "relaxed_in": "r²SCAN+rVV10", "starting_structure": "a calculated one from the Alexandria database"}, "values": {"host_band_gap_eV": 2.01, "stable_charges": [1, 0], "transition_levels": [{"charges": "+1/0", "above_valence_band_eV": 1.99, "below_conduction_band_eV": 0.02, "kind": "shallow donor"}]}, "ground_state": {"method": "r²SCAN+rVV10", "program": "our DFT code", "energy_above_hull_meV_per_atom": 2, "magnetic_order": "none"}, "notes_on_the_results": {"notes": ["Charges from +1 to −1 were calculated, in a supercell of 48 atoms whose images lie 12.2 Å apart. There, at one mean-value k-point, away from Γ, VASP relaxed ten defect structures with PBEsol, and then, with r²SCAN+rVV10, the best at each charge that the defect held. A relaxation stops, often at its first step in the second functional, once it is predicted to gain under 4 meV more in the first or 8 meV in the second, and that gain is counted. One that runs out of steps may have up to 50 meV left. The size correction (after Kumagai and Oba) uses a static permittivity of 9.5. Of two sites it is on the one that is lowest at a charge of +1, by 0.00 eV in PBEsol. Its other charges were started only there, and on another site its levels may differ.", "VASP then ran HSE06 on four of the defect's structures and on the perfect cell, with the atoms held. Those are the states that were stable in r²SCAN or might become so, and the hybrid hasn't tested any other charge. The valence-band top is the perfect cell's highest level, moved by r²SCAN's step from its k-point to the true top, and the gap of 2.0 eV is HSE06's by our DFT code. These values leave out spin–orbit coupling, which narrows the ground state's gap by 0.26 eV.", "As the Fermi level rises through the gap, the defect's charge goes from +1 to 0. (+1/0) is shallow: no deeper state of its electron was found, and a hydrogen-like model with a calculated band mass of 0.14 free-electron masses binds it by roughly 0.021 eV. No negative state was found to be stable in the gap (though the crossing (+1/−1) lies only 0.22 eV inside the conduction band).", "Counting from the valence-band top, the study from r²SCAN+rVV10's energies, in the same gap, has (+1/0) shallow, about 0.021 eV from the conduction-band bottom by a hydrogen-like model.", "At a charge of +1, it has 4 Te at 2.95 Å, where Cd had 4 Te at 2.82 Å."]}, "run_times": {"this_property": ["Our DFT code, r²SCAN single point, 2 runs (8 atoms): 9 s (32 k-points) and 12 s (147 k-points) on 4 vCPUs (AMD EPYC).", "Our DFT code, r²SCAN single point with band energies, 3 runs (8 atoms): from 8 s (32 k-points, bands at 10 k-points) to 14 s (32 k-points, bands at 39 k-points) on 4 vCPUs (AMD EPYC), summing to 33 s.", "Our DFT code, HSE06 single point with band energies (8 atoms, 32 k-points, bands at 1 k-point): 45 s on 16 vCPUs (AMD EPYC).", "Our DFT code, r²SCAN DFPT Γ-point phonons, permittivity and Born charges with their ground state (8 atoms, 75 k-points, 7×7×7 k-mesh for the density and further k-points of its own for the field's response): 57 s on 16 vCPUs (AMD EPYC).", "pydefect, finite-size charge corrections, 13 runs: 2 to 3 s each on 4 vCPUs, summing to 27 s.", "Its runs, timed or not, include those on the perfect crystal, and the semilocal search for the defect's structures."]}}